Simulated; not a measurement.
{"formula": "Co3Al2Si", "space_group": "P4/mmm", "property": "orbital make-up of the electronic states", "method": {"name": "r²SCAN, with Löwdin's projections of the states", "program": "our DFT code", "known_error": "In our tests on 61 crystals, our DFT code and VASP agreed within 0.05 eV on a centre and 1 point on a share nine times in ten, but another choice of orbitals often changes a share by 10 to 60% of itself, and typically moves a centre by 0.1 eV, or by 0.3 for an early metal's d and 0.7 for a metal's p."}, "notes": ["Our DFT code projects the states on free atoms' orbitals, made orthogonal by Löwdin's method, and our own script averages over energy, so counts and shares are approximate.", "A shell's centre is the mean energy of the middle 80% of its filled states, over all its element's atoms, and its marks are the means around their 10% and 90% points. Its count includes its share of the bonds, so a formally empty shell has one too.", "Energies are from the Fermi level, and states are counted down to −12 eV, or −17 for Al 3p and Si 3p. A shell may have gaps between its marks, so its centre is a mean and needn't be a level. Weight in a distant band can pull a mark far out, and the centre too.", "Densities of states are of both spins, and are converged to about 5%, except beside narrow peaks and in dips. Those at the Fermi level are averaged over about 0.1 eV, so beside a steep edge they take in its tail.", "The rest of the states lies in shells that aren't named, such as most elements' outer s, or in no orbital, as between the atoms. Most metals' empty p shells aren't projected on, so their neighbours' counts and shares take in part of that weight.", "The remaining notes are on the crystal's structure and ground state.", "r²SCAN puts the magnetic metals Cr, Fe and Co too low in energy beside many of their compounds, so one that has been made can seem unstable, most of all where that element is among its competing phases.", "r²SCAN can give a metal moments that are too large, or that the real one lacks, and can choose the wrong order."], "structure": {"cell": {"a": 2.793, "c": 8.479}, "sites": [["Co", "1a", 0, 0, 0], ["Co", "2g", 0, 0, 0.3467], ["Al", "2h", 0.5, 0.5, 0.1679], ["Si", "1d", 0.5, 0.5, 0.5]], "relaxed_in": "r²SCAN", "starting_structure": "a calculated one from the Alexandria database"}, "values": {"filled_shells": {"Co 3d": {"electrons_per_atom": 8.1, "centre_eV": -2.17, "lower_mark_eV": -4.5, "upper_mark_eV": -1.0}, "Al 3p": {"electrons_per_atom": 2.3, "centre_eV": -4.58, "lower_mark_eV": -8.8, "upper_mark_eV": -1.5}, "Si 3p": {"electrons_per_atom": 2.9, "centre_eV": -5.45, "lower_mark_eV": -9.5, "upper_mark_eV": -1.9}}, "states_at_the_fermi_level_per_eV_per_atom": 0.34, "mean_states_per_eV_per_atom_in_ranges_from_the_fermi_level": {"−1.5 to 0 eV": 0.89, "−0.3 to 0 eV": 0.34, "0 to 0.3 eV": 0.27, "0 to 1.5 eV": 0.39}, "shares_at_the_fermi_level_percent": {"Co 3d": 68, "Al 3p": 15, "Si 3p": 6, "the rest": 11}, "states_at_the_fermi_level_per_eV_per_atom_of_its_element": {"Co 3d": 0.46, "Al 3p": 0.16, "Si 3p": 0.12}}, "ground_state": {"method": "r²SCAN", "program": "our DFT code", "energy_above_hull_meV_per_atom": 10, "magnetic_order": "ferromagnetic"}, "notes_on_the_results": {"notes": ["Within 1.5 eV of the Fermi level the density of states, per eV and atom and averaged over about 0.1 eV, is highest (2.07) at the lower end of that range. Within 1.5 eV of the Fermi level it is lowest (0.19) at +0.60 eV."]}, "run_times": {"this_property": ["Our DFT code, r²SCAN single point with density of states (6 atoms, 845 k-points, 4,232-point k-mesh for the density of states, spin-polarised): 20 s on 16 vCPUs (Intel Xeon)."]}}